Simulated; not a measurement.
{"formula": "Sr2RhPdSn4", "space_group": "Amm2", "property": "orbital make-up of the electronic states", "method": {"name": "r²SCAN, with Löwdin's projections of the states", "program": "our DFT code", "known_error": "In our tests on 61 crystals, our DFT code and VASP agreed within 0.05 eV on a centre and 1 point on a share nine times in ten, but another choice of orbitals often changes a share by 10 to 60% of itself, and typically moves a centre by 0.1 eV, or by 0.3 for an early metal's d and 0.7 for a metal's p."}, "notes": ["Our DFT code projects the states on free atoms' orbitals, made orthogonal by Löwdin's method, and our own script averages over energy, so counts and shares are approximate.", "A shell's centre is the mean energy of the middle 80% of its filled states, over all its element's atoms, and its marks are the means around their 10% and 90% points. Its count includes its share of the bonds, so a formally empty shell has one too.", "Energies are from the Fermi level, and states are counted down to −12 eV, or −17 for Sn 5s and Sn 5p. A shell may have gaps between its marks, so its centre is a mean and needn't be a level. Weight in a distant band can pull a mark far out, and the centre too.", "Densities of states are of both spins, and are converged to about 5%, except beside narrow peaks and in dips. Those at the Fermi level are averaged over about 0.1 eV, so beside a steep edge they take in its tail.", "The rest of the states lies in shells that aren't named, such as most elements' outer s, or in no orbital, as between the atoms. Most metals' empty p shells aren't projected on, so their neighbours' counts and shares take in part of that weight.", "The empty d shell of Sr is projected on for the shares, and not for the counts.", "The d shell of Sr is wide enough to take in part of the neighbours' states, so its weight at the Fermi level can be too high.", "These states are calculated without spin–orbit coupling, which would split Sn 5p."], "structure": {"cell": {"a": 7.659, "b": 4.397, "c": 11.861}, "sites": [["Sr", "2a", 0, 0, 0], ["Sr", "2b", 0.5, 0, 0.1171], ["Rh", "2a", 0, 0, 0.2711], ["Pd", "2b", 0.5, 0, 0.8443], ["Sn", "4c", 0.1967, 0, 0.7146], ["Sn", "4c", 0.2966, 0, 0.4015]], "relaxed_in": "r²SCAN", "starting_structure": "a calculated one from the Open Quantum Materials Database"}, "values": {"filled_shells": {"Rh 4d": {"electrons_per_atom": 8.6, "centre_eV": -2.31, "lower_mark_eV": -4.0, "upper_mark_eV": -1.0}, "Pd 4d": {"electrons_per_atom": 9.4, "centre_eV": -3.47, "lower_mark_eV": -4.7, "upper_mark_eV": -2.2}, "Sn 5s": {"electrons_per_atom": 1.5, "centre_eV": -7.37, "lower_mark_eV": -9.5, "upper_mark_eV": -2.3}, "Sn 5p": {"electrons_per_atom": 2.9, "centre_eV": -2.76, "lower_mark_eV": -6.1, "upper_mark_eV": -0.6}}, "states_at_the_fermi_level_per_eV_per_atom": 0.39, "mean_states_per_eV_per_atom_in_ranges_from_the_fermi_level": {"−1.5 to 0 eV": 0.55, "−0.3 to 0 eV": 0.41, "0 to 0.3 eV": 0.37, "0 to 1.5 eV": 0.35}, "shares_at_the_fermi_level_percent": {"Sn 5p": 45, "Sr 4d": 20, "Rh 4d": 15, "Sn 5s": 8, "Pd 4d": 6, "the rest": 6}, "states_at_the_fermi_level_per_eV_per_atom_of_its_element": {"Sr 4d": 0.3, "Rh 4d": 0.47, "Pd 4d": 0.18, "Sn 5s": 0.06, "Sn 5p": 0.35}}, "ground_state": {"method": "r²SCAN", "program": "our DFT code", "energy_above_hull_meV_per_atom": 5, "magnetic_order": "none"}, "notes_on_the_results": {"notes": ["Within 1.5 eV of the Fermi level the density of states, per eV and atom and averaged over about 0.1 eV, is highest (0.70) at −1.35 eV. Within 1.5 eV of the Fermi level it is lowest (0.27) at +0.95 eV."]}, "run_times": {"this_property": ["Our DFT code, r²SCAN single point with density of states, 2 runs (8 atoms, 405 k-points, 2,304-point k-mesh for the density of states): 42 to 63 s each on 16 vCPUs (AMD EPYC).", "Of these, the runs added for the analysis of the shells (methods run: r²SCAN) used 17 vCPU-minutes.", "Of these, the runs added for the analysis of the Fermi level (methods run: r²SCAN) used 11 vCPU-minutes.", "A calculation may also rest on runs that weren't added for it."]}}